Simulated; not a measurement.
{"formula": "Mn3FeN", "space_group": "Pm-3m", "property": "plasma frequency and Fermi velocity", "method": {"name": "r²SCAN", "program": "The DFT code and BoltzTraP2 26.3.1", "known_error": "In our tests on 28 metals, its plasma frequencies missed the measured ones by 13% in the median and were mostly too high, most of all in the magnets Fe and FeSn, at 1.7 and 2.6 times the measured."}, "notes": ["BoltzTraP2 interpolated the bands from 168 irreducible k-points. The sums over the Fermi surface are at 300 K, without spin–orbit coupling. The plasma frequency is Drude's, unscreened. All electrons are taken to have one mean free path λ, which isn't calculated. Correlations that make electrons heavier are left out.", "These are the figures of the magnetic order that is given, and can change much with that order.", "The remaining notes are on the crystal's structure and ground state.", "A non-collinear magnetic order, of which none was calculated, may be lower.", "r²SCAN can give a metal moments that are too large, or that the real one lacks, and can choose the wrong order.", "r²SCAN's large moments on Mn made several metals' volumes over 5% too large in our tests.", "r²SCAN puts the magnetic metals Cr, Fe and Co too low in energy beside many of their compounds, so this crystal's energy above the hull may be too high."], "caution": "The crystal's structure or ground state is in some doubt; see the notes after the results.", "values": {"plasma_frequency_eV": 2.43, "rms_fermi_velocity_1e5_m_per_s": 2.82, "resistivity_times_mean_free_path_1e-16_ohm_m2": 24.8}, "structure": {"cell": {"a": 3.914}, "sites": [["Mn", "3c", 0, 0.5, 0.5], ["Fe", "1a", 0, 0, 0], ["N", "1b", 0.5, 0.5, 0.5]], "relaxed_in": "r²SCAN", "starting_structure": "a calculated one from the Alexandria database"}, "ground_state": {"method": "r²SCAN", "program": "dft", "energy_above_hull_meV_per_atom": 50, "magnetic_order": "antiferromagnetic"}, "notes_on_the_results": {"notes": ["On their own k-mesh, these sums have 0.34 states per eV and atom at the Fermi level.", "The remaining notes are on the crystal's structure and ground state.", "In its magnetic order, a distortion strains the crystal by up to 0.7% and shifts atoms by up to 0.03 Å, which is averaged out in the structure that is given."]}, "run_times": {"this_property": ["r²SCAN single point with band energies, 3 runs (10 atoms, 810 k-points, spin-polarised): from 27 s (bands at 72 k-points) to 63 s (bands at 320 k-points) on 16 vCPUs (Intel Xeon), summing to 1.9 min.", "BoltzTraP2, band interpolation and Boltzmann transport, 2 runs (10 atoms, 10 bands): 3 s (72 irreducible k-points) and 4 s (168 irreducible k-points) on 4 vCPUs (AMD EPYC).", "Together these used 32 vCPU-minutes."]}}